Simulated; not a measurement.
{"formula": "Cs3PaU2As6", "space_group": "C2/m", "property": "magnetic ground state among collinear orders", "method": {"name": "r²SCAN+rVV10", "program": "dft", "known_error": "On compounds of Ce, Yb and the actinides in our tests, it told rightly whether a magnet has a net moment or is an antiferromagnet in 29 of 41, and gave moments to 30 of 43 that have no magnetic order. Its competing phases and elements may have used any of our builds. Put on one zero, their energies agreed within 0.13 meV per atom in nine of ten, but about one magnetic run in fifty ended in another state."}, "notes": ["The moments are spins alone, and a site's is that within a sphere whose radius is about 0.4 of its atom's shortest bond.", "The values with spin–orbit coupling rest on a further run, with no atom moved and the spins started along c. All the others leave it out. A small change in an actinide's spin doesn't show that the coupling matters little.", "Few compounds of Pa have been made, so a missing competing phase is likelier than usual.", "A partly filled 5f shell has several states in r²SCAN, and a calculation can end in one that is up to 0.1 eV per atom above the lowest, with another gap and another ranking of the magnetic orders.", "The moments on uranium are the spins alone, without the orbital moment, which opposes the spin and is usually as large or larger. The real moments on uranium, and their order, may be quite different, or they may vanish.", "The fillings of the 5f orbitals in these states weren't compared, so some of the difference between them may not be a coupling of the spins.", "With spin–orbit coupling a gap in r²SCAN+rVV10 is usually too narrow, so it needn't be nearer the real one than the gap without."], "caution": "Some of these results are doubtful; see the notes after them.", "values": {"magnetic_order": "antiferromagnetic", "kind_of_order_is_decided_in_this_method": true, "net_moment_μB_per_formula_unit": 0.0, "site_moments_μB": {"U": [1.67, -1.67]}, "with_spin_orbit": {"sizes_of_spin_moments_μB": {"U": 1.48}}, "without_it_on_the_same_k_points": {"sizes_of_spin_moments_μB": {"U": 1.67}}, "list_of_orders": [{"order": "the ground state's order (spins opposed in all of the U–U pairs at 4.27 Å and none at 8.64 Å)", "energy_meV_per_magnetic_atom": -38}, {"order": "spins opposed in all of the U–U pairs at 4.27 Å and all at 8.64 Å", "energy_meV_per_magnetic_atom": -38}, {"order": "spins opposed in 2/3 of the U–U pairs at 4.27 Å and none at 8.64 Å", "energy_meV_per_magnetic_atom": -20}, {"order": "spins opposed in 2/3 of the U–U pairs at 4.27 Å and all at 8.64 Å", "energy_meV_per_magnetic_atom": -20}, {"order": "parallel spins", "energy_meV_per_magnetic_atom": 0}]}, "structure": {"cell": {"a": 7.39, "b": 12.8, "c": 8.644, "beta": 106.56}, "sites": [["Cs", "2a", 0, 0, 0], ["Cs", "4g", 0, 0.3338, 0], ["Pa", "2d", 0, 0.5, 0.5], ["U", "4h", 0, 0.1667, 0.5], ["As", "4i", 0.222, 0, 0.6705], ["As", "8j", 0.2243, 0.3326, 0.6707]], "relaxed_in": "r²SCAN+rVV10", "starting_structure": "a calculated one from the Alexandria database"}, "ground_state": {"method": "r²SCAN+rVV10", "program": "dft", "energy_above_hull_meV_per_atom": 42}, "notes_on_the_results": {"notes": ["By their coarse meshes of k-points, the list's energies can be several meV off.", "Spins are opposed in all of the U–U pairs at 4.27 Å. The spins form alternating (010) layers, 2.1 to 4.3 Å apart.", "This is the lowest state found from 14 collinear starts. The list's distances and energies, per U, are from rougher runs with fewer k-points, on the structure relaxed from parallel spins. With the full k-points, and relaxed only where that promised a gain, this state lies 38 meV per U below parallel spins. Relaxing this order promised next to no gain, so its structure is the one to which the parallel start relaxed. The list leaves out further states, from −16.3 up.", "At its size, the gap in r²SCAN+rVV10 is typically 20 to 40% too narrow, by our tests, and can be under half the real one."]}}